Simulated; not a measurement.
{"formula": "Ca3Ni8Sn", "space_group": "R3m", "property": "plasma frequency and Fermi velocity", "method": {"name": "r²SCAN", "program": "The DFT code and BoltzTraP2 26.3.1", "known_error": "In our tests on 28 metals, its plasma frequencies missed the measured ones by 13% in the median and were mostly too high, most of all in the magnets Fe and FeSn, at 1.7 and 2.6 times the measured."}, "notes": ["BoltzTraP2 interpolated the bands from 132 irreducible k-points. The sums over the Fermi surface are at 300 K, without spin–orbit coupling. The plasma frequency is Drude's, unscreened. All electrons are taken to have one mean free path λ, which isn't calculated. Correlations that make electrons heavier are left out.", "These are the figures of the magnetic order that is given, and can change much with that order."], "caution": "The crystal's structure or ground state is in some doubt; see the notes after the results.", "values": {"plasma_frequency_eV": 2.48, "rms_fermi_velocity_1e5_m_per_s": 2.2, "resistivity_times_mean_free_path_1e-16_ohm_m2": 18.8, "lowest_plasma_frequency_eV": 2.09, "highest_plasma_frequency_eV": 2.65, "resistivity_times_mean_free_path_along_best_axis_1e-16_ohm_m2": 16.7, "resistivity_times_mean_free_path_along_worst_axis_1e-16_ohm_m2": 25.5, "spin_polarisation_of_current_percent": -2}, "structure": {"cell": {"a": 4.979, "c": 24.462}, "sites": [["Ca", "3a", 0, 0, 0], ["Ca", "3a", 0, 0, 0.1258], ["Ca", "3a", 0, 0, 0.501], ["Ni", "3a", 0, 0, 0.3126], ["Ni", "3a", 0, 0, 0.8124], ["Ni", "9b", 0.165, 0.835, 0.8985], ["Ni", "9b", 0.1696, 0.8304, 0.3939], ["Sn", "3a", 0, 0, 0.6248]], "relaxed_in": "r²SCAN", "starting_structure": "a calculated one from the Alexandria database"}, "ground_state": {"method": "r²SCAN", "program": "dft", "energy_above_hull_meV_per_atom": 93, "magnetic_order": "ferromagnetic", "kind_of_order_is_decided_in_this_method": false}, "notes_on_the_results": {"notes": ["The plasma frequency is 2.65 eV in the ab plane and 2.09 along c, with a root mean square of 2.48.", "The resistivity times λ is 16.7 × 10⁻¹⁶ Ω m² in the ab plane and 25.5 along c, with a harmonic mean of 18.8.", "The mean plasma frequency is 1.74 eV for the majority spin and 1.77 eV for the minority spin, which add in squares. In these sums the two spins have 0.29 and 0.42 states per eV and atom, with root-mean-square velocities of 2.41 and 2.04 × 10⁵ m/s. With one relaxation time, the current's spin polarisation is 2%, in favour of the minority spin.", "The remaining notes are on the crystal's structure and ground state.", "The magnetic order is undecided, since the lowest states are too close to rank with confidence. DFT often gives a metal weak moments that the real one lacks, so this one's may not be real."]}, "run_times": {"this_property": ["r²SCAN single point with band energies, 3 runs (12 atoms, 500 k-points, spin-polarised): from 22 s (bands at 58 k-points) to 2.0 min (bands at 320 k-points) on 16 vCPUs, summing to 4.1 min.", "BoltzTraP2, band interpolation and Boltzmann transport, 2 runs (12 atoms, 18 bands): 6 s (58 irreducible k-points) and 6 s (132 irreducible k-points) on 4 vCPUs (AMD EPYC).", "Together these used 66 vCPU-minutes."]}}